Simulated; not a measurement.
{"material": "amorphous Al₈₀Si₁₄Zr₆ oxide", "nominal_atomic_percent": {"Al": 30.77, "O": 61.54, "Si": 5.38, "Zr": 2.31}, "how_its_cells_were_made": "The learned potential PET-MAD-S 1.6 cooled 6 melts of about 98 atoms (starting temperature 3200 to 3300 K) at 70 to 73 K/ps, with its pressure corrected to DFT's, to 45% of their starting temperature, and then to 300 K in a few ps. VASP, in r²SCAN+rVV10 without spin, then relaxed each glass's atoms and volume at 0 K. Springs kept the hot anions from pairing. So fast a quench leaves more disorder than a real glass has, and the composition may really crystallise or unmix.", "cell": "Number 4 of 6. One cell's values scatter about the glass's.", "atoms_in_the_cell": {"Al": 30, "O": 59, "Si": 5, "Zr": 2}, "structure": {"method": "A learned potential's quench, last relaxed in r²SCAN+rVV10 by our DFT code.", "cubic_cell_side_angstrom": 10.27, "positions_angstrom": {"Al": [[9.05, 1.85, 9.32], [0.23, 10.17, 0.35], [4.05, 6.27, 0.05], [1.35, 5.01, 3.48], [0.19, 2.77, 1.52], [9.29, 7.14, 8.83], [6.34, 8.32, 5.71], [4.62, 7.09, 7.43], [1.27, 3.69, 6.0], [10.26, 6.02, 6.05], [8.49, 8.82, 2.13], [3.55, 2.58, 3.95], [8.44, 2.81, 6.91], [5.6, 3.37, 1.51], [0.97, 9.02, 6.11], [6.28, 3.41, 9.14], [1.86, 5.7, 8.6], [9.34, 0.79, 4.65], [7.29, 5.88, 6.98], [5.49, 3.87, 6.26], [3.93, 9.45, 4.6], [4.21, 1.06, 10.23], [0.92, 7.44, 0.83], [1.52, 7.71, 3.82], [2.9, 8.9, 1.4], [2.89, 3.73, 0.96], [7.9, 3.14, 3.67], [4.18, 6.36, 4.7], [7.87, 1.08, 1.98], [4.04, 1.85, 6.89]], "O": [[0.63, 6.71, 9.44], [5.43, 6.4, 3.42], [5.23, 2.92, 7.73], [0.33, 7.55, 5.31], [8.2, 6.59, 10.04], [9.11, 2.54, 2.58], [4.71, 2.61, 5.3], [7.28, 9.61, 6.31], [4.45, 7.84, 5.69], [7.54, 4.79, 3.51], [9.77, 10.01, 6.04], [0.94, 1.12, 1.72], [4.08, 3.21, 2.43], [1.39, 5.35, 6.95], [7.23, 4.19, 6.33], [8.82, 0.87, 0.5], [8.75, 10.21, 3.23], [6.67, 2.3, 2.61], [4.38, 8.64, 8.28], [2.09, 4.3, 9.6], [7.58, 7.41, 2.65], [10.22, 3.04, 7.07], [5.76, 9.22, 4.16], [0.73, 6.66, 2.53], [2.47, 2.67, 6.98], [2.82, 2.1, 0.25], [2.56, 6.24, 4.14], [6.84, 4.4, 0.68], [2.82, 7.12, 0.93], [2.25, 3.62, 4.48], [7.02, 9.74, 1.6], [1.88, 9.21, 7.55], [9.11, 8.76, 8.24], [7.34, 6.82, 5.19], [0.73, 1.16, 4.34], [4.72, 5.41, 6.1], [5.58, 2.21, 0.07], [1.42, 9.21, 2.7], [10.18, 3.04, 10.1], [8.33, 2.17, 5.14], [6.35, 7.32, 7.3], [8.42, 1.07, 7.76], [9.7, 8.59, 0.93], [2.23, 8.99, 4.94], [0.41, 0.84, 9.09], [4.34, 9.84, 0.9], [3.74, 8.5, 2.97], [5.68, 6.92, 0.47], [9.02, 6.16, 7.33], [3.55, 6.26, 8.6], [3.97, 0.15, 6.25], [6.36, 5.23, 8.67], [3.14, 0.85, 3.57], [7.93, 3.11, 8.68], [1.66, 9.14, 0.2], [1.42, 3.98, 2.0], [4.34, 4.64, 0.56], [3.59, 0.86, 8.52], [0.11, 4.78, 4.82]], "Si": [[1.55, 0.51, 3.14], [6.82, 5.84, 10.16], [7.05, 6.27, 3.69], [3.39, 9.69, 7.68], [8.57, 9.84, 7.2]], "Zr": [[1.56, 2.44, 8.83], [5.61, 8.48, 2.21]]}}, "density": {"method": "The volume that VASP's r²SCAN+rVV10 gave after the learned potential's quench.", "known_error": "It was 4% from the measured density (root mean square) in 45 oxide glasses and dense films.", "g_per_cm3": 3.18}, "thermal_conductivity": {"method": "Calculated by the harmonic theory of Allen and Feldman, in r²SCAN+rVV10 without spin, by our plane-wave PAW DFT code. That relaxed the cell's atoms again at its volume, to 0.003 eV/Å, and found its force constants by perturbation theory, at 500 eV and Γ. They were interpolated to 4×4×4 wavevectors, with the long-ranged forces of the Born charges. A mode's diffusivity sums its couplings to the others by the heat flux, and we gave that sum's delta function a Gaussian's standard deviation of 1.6 meV, which is four spacings of the lower half of the modes. The modes have Bose–Einstein statistics, and the structure is frozen at every temperature. Anharmonicity, the long free paths of sound waves, any electrons' heat and a film's interfaces are left out.", "known_error": "It usually reads low, and it failed its check on films. For about 55 bulk oxide glasses at room temperature, it gave a median 0.8 of the measured value, and 0.65 to 1.1 for eight in ten. About a quarter of those were measured as diffusivities, which we multiplied by our own heat capacities. For 19 oxide and nitride films the median was 0.8 too, but that range was 0.5 to 1.6, and it predicted the changes between one laboratory's films no better than assuming none. In–Zn and In–Ga–Zn oxides read 0.45 to 0.75, and no oxide of Hf or Zr could be checked. Other temperatures are nearly unchecked, and the cold values can be much lower still, as Si₃N₄'s was at 100 K.", "cautions": ["Some of these results are doubtful; see the notes after them."], "at_300_k_w_per_m_k": 1.27, "along_x_y_and_z_at_300_k_w_per_m_k": [1.21, 1.31, 1.29], "by_temperature_w_per_m_k": {"100 K": 0.488, "150 K": 0.769, "200 K": 0.988, "250 K": 1.15, "300 K": 1.27, "400 K": 1.42, "500 K": 1.51, "600 K": 1.57}, "notes_on_the_results": {"cautions": ["In this cell, halving or doubling the Gaussian changes the value at 100 K by 12%."]}}, "dielectric_response": {"method": "Perturbation theory in r²SCAN+rVV10 by our DFT code, on a shifted 2×2×2 mesh, with the ions' part from the harmonic modes at Γ. One soft mode can dominate that part in a cell.", "known_error": "These weren't themselves checked against measurements. In 356 oxide cells both constants were a median 2% above those of a method in VASP, whose static constant erred by about 25% against measured oxides. That one was 1.6 to 1.8 times too high for five of nine films with much La or Zr, and only 0.4 to 0.6 of the four highest measured constants, those of Nb₂O₅, SrTa₂O₆, LaLuO₃ and a bismuth borate.", "electronic_dielectric_constant": 2.81, "static_dielectric_constant": 7.52, "mean_born_charges_e": {"Al": 2.78, "O": -1.83, "Si": 3.13, "Zr": 4.38}}, "run_times": ["r²SCAN+rVV10 relaxation, perturbation theory with a field and Allen–Feldman sums in our DFT code (96 atoms): 335 s on 16 vCPUs (AMD EPYC)."]}